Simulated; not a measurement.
{"formula": "V2PdC", "space_group": "R-3m", "property": "surface energy and work function", "of": {"face": "(0 0 0 1)", "terminations": ["Pd, with V at 2.18 Å beneath it as cut", "V, with C at 1.10 Å beneath it as cut"]}, "method": {"name": "r²SCAN on a slab", "program": "dft", "known_error": "In our r²SCAN tests, work functions were 0.2 eV too low on average and up to 0.7 (37 faces of 16 crystals), and five elements' mean surface energies within 21% of measurement; compounds' are untested."}, "notes": ["The surface stress is rough: in our test on one face of a metal, it went from 0.8 to 1.9 N/m with the mesh and the thickness.", "The cut breaks 41.8 V–Pd (2.74 Å) bonds per nm², for the two new faces together.", "The slab's two sides differ, so its energy and stress are their means, and any pair of numbers is in the order of the terminations.", "The slab is bare and stoichiometric. A learned potential (PET-OMat) chose its cut and starting positions, from which r²SCAN relaxed it, with its middle held. A reconstruction may have been missed, and no other thickness was tried."], "structure": {"cell": {"a": 2.878, "c": 19.679}, "sites": [["V", "6c", 0, 0, 0.2226], ["Pd", "3a", 0, 0, 0], ["C", "3b", 0, 0, 0.5]], "relaxed_in": "r²SCAN", "starting_structure": "a calculated one from the Alexandria database", "slab": {"atoms": 8, "thickness_A": 13.1, "surface_cell": {"a": 2.88, "b": 2.88, "gamma": 120.0}}}, "values": {"mean_surface_energy_J_per_m2": 1.95, "work_function_eV": [4.23, 4.7], "mean_tensile_surface_stress_averaged_over_directions_N_per_m": 0.5, "outer_atoms_move_out_from_slab_middle_A": [{"Pd": -0.12}, {"V": -0.03}]}, "ground_state": {"method": "r²SCAN", "program": "dft", "energy_above_hull_meV_per_atom": 28, "magnetic_order": "none"}, "run_times": {"this_property": ["The learned potential PET-OMat, first guess at the structure, which DFT may not use (4 atoms): 9 s on 4 vCPUs (AMD EPYC).", "The learned potential PET-OMat, screening and relaxations of candidate slabs, 3 runs (at most 112 atoms): from 33 s (1 face) to 4.0 min (13 faces) on 16 vCPUs, summing to 5.1 min.", "r²SCAN relaxation in a fixed cell (8 atoms, 169 k-points, cell with vacuum, 4 steps): 10 s on 4 vCPUs (AMD EPYC).", "r²SCAN relaxation in a fixed cell, 3 runs (cell with vacuum): from 39 s (28 atoms, 65 k-points, 6 steps) to 1.9 min (24 atoms, 78 k-points, 6 steps) on 16 vCPUs, summing to 3.3 min.", "r²SCAN single point, 4 runs: from 11 s (8 atoms, 361 k-points, cell with vacuum) to 37 s (4 atoms, 4,560 k-points) on 4 vCPUs (AMD EPYC), summing to 99 s.", "r²SCAN single point, 4 runs: from 19 s (8 atoms, 2,565 k-points) to 2.0 min (24 atoms, 152 k-points, cell with vacuum) on 16 vCPUs, summing to 4.0 min.", "Together these used 3.4 vCPU-hours.", "These runs were for 4 cuts of its faces together."]}}